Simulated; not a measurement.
{"formula": "CdBeS2", "space_group": "I-42d", "property": "point defect", "of": {"defect": "Li on Be's site"}, "method": {"name": "r²SCAN supercell at one k-point, searched from several starting structures in PBEsol, corrected for its size, and set against HSE06's band edges", "program": "VASP 6.6.1, with our DFT code for the band edges and the permittivity, and pydefect 0.10.1 for the correction", "known_error": "Twenty-four acceptors' levels were 0.26 eV from measured ones on average, and mostly too deep, and localised holes were up to 0.8 eV too deep; formation energies were 0.5 eV off for Schottky and Frenkel pairs, nearly all in halides, and a like calculation of neutral oxygen vacancies was 0.8 eV off."}, "notes": ["Charges from +3 to −1 were calculated, in a supercell of 48 atoms whose images lie 10.0 Å apart. There, at one mean-value k-point, away from Γ, VASP relaxed 13 defect structures with PBEsol, and then, with r²SCAN, the best at each charge that the defect held. A relaxation stops, often at its first step in the second functional, once it is predicted to gain under 4 meV more in the first or 8 meV in the second, and that gain is counted. One that runs out of steps may have up to 50 meV left. The size correction (after Kumagai and Oba) uses a static permittivity of 8.9 to 9.0 by axis.", "The remaining notes are on the crystal's structure and ground state.", "The gap in r²SCAN is typically 20 to 30% too narrow, by our tests."], "caution": "Some of these results are doubtful; see the notes after them.", "values": {"host_band_gap_eV": 3.52, "stable_charges": [1, 0, -1], "transition_levels": [{"charges": "+1/0", "above_valence_band_eV": null, "below_conduction_band_eV": null}, {"charges": "0/-1", "above_valence_band_eV": 0.58, "below_conduction_band_eV": 2.94}], "formation_energy_with_fermi_level_at_valence_band_top_eV": {"+1": 1.12, "0": 1.28, "-1": 1.87}, "formation_energy_with_fermi_level_in_mid_gap_eV": 0.1, "growth_for_these_energies": {"favours_the_defect": "most", "chemical_potentials_from_elements_at_0_K_eV": {"Li": -2.27, "Be": -2.44}, "in_equilibrium_with": ["the phases into which the crystal would decompose, in its place", "elemental S", "solid BeS from the Materials Project", "solid Li₂S from the Materials Project"]}, "unpaired_electrons": {"+1": 0, "0": 1, "-1": 0}}, "structure": {"cell": {"a": 5.47, "c": 10.183}, "sites": [["Cd", "4a", 0, 0, 0], ["Be", "4b", 0, 0, 0.5], ["S", "8d", 0.3137, 0.25, 0.125]], "relaxed_in": "r²SCAN", "starting_structure": "a calculated one from the Alexandria database"}, "ground_state": {"method": "r²SCAN", "program": "our DFT code", "energy_above_hull_meV_per_atom": 36, "magnetic_order": "none"}, "notes_on_the_results": {"notes": ["Aligned by the mean electrostatic potential, HSE06's valence-band top lies 0.42 eV below r²SCAN's, and its conduction-band bottom 0.13 eV above r²SCAN's, whose gap is 2.98 eV with the supercell's settings. Unless it is said below, a deep level stays put while those edges move, so its depth changes by that edge's shift.", "The level (+1/0) isn't settled, since if the localised hole comes out too deep, it comes out too near the valence band. The crossing (+1/−1) doesn't depend on that, and lies 0.37 eV above the valence-band top. At the level (0/−1) the hole is localised on a single S (one with 1 Be, 2 Cd and 1 Li neighbours), though it is at the point of spreading. Its energy is taken from the orbital that it empties, in the distorted cell with that orbital filled, since r²SCAN would spread it out, and moves with the valence-band top from r²SCAN to HSE06. In our tests holes that spread this far over their neighbours came out 0.2 to 0.3 eV too deep in a cell of the usual size.", "At a charge of −1, it has 4 S at 2.31 Å, where Be had 4 S at 2.13 Å. At a charge of +1, it has 4 S at 2.21 to 2.33 Å, where Be had 4 S at 2.13 Å, and lies 0.4 Å off the site, and 2 S atoms have moved 0.7 to 0.8 Å off their sites, and two S have formed a bond of 2.13 Å. At a charge of 0 the defect has the localised hole. 42% of its orbital is on one S, with 24% in all on three more S nearby. The first S's bond to Be, of 2.05 Å, lengthens by 0.05 Å, its bond to Li, of 2.31 Å, lengthens by 0.23 Å, and its 2 bonds to Cd, of 2.49 Å, lengthen by 0.06 Å. The S moves 0.21 Å relative to those neighbours.", "These energies put the crystal 36 meV per atom above its competing phases of other formulas, so it is taken as level with them, which narrows the chemical potentials' range or fixes them.", "The following capture's numbers are only for information, and aren't settled, since the carrier is loosely trapped, and in GaN such a one's emission came out 0.8 eV too low. At a charge of 0 the defect can capture an electron from the conduction-band bottom, which frees 2.94 eV. The atoms then move, by 2.7 amu^½ Å in mass-weighted distance, and give 0.43 eV to phonons, so the emission peaks at 2.51 eV. Of that relaxation, 0.14 eV is the correction for the cell's size, mostly for the ions' polarisation beyond it. The motion and its forces are only those within the cell. By the forces that set off that motion, the phonons' mean energy is 41 meV, and so the Huang–Rhys factor is 10. That makes the band 0.31 eV wide at half its height in the cold, and 0.39 eV at 300 K. The two states' parabolas cross 3.7 eV up, which is the classical barrier to capture without light. Any error in HSE06's gap passes into these energies.", "These numbers aren't settled, and are only for information. Counted from the valence-band top, the runs put the level (+1/0) at 0.17 eV.", "With the Fermi level less than 1.66 eV below the conduction-band bottom its energy is below zero, so it would form until it had pushed the Fermi level back.", "The charge 0 is stable by only 0.21 eV, which is within this method's error, so it may not be stable at all. This Li has no valence electron left to give once the defect's charge is −1, so at +1 the further holes are on the host's atoms. Only the nearest neighbours are listed, so longer bonds may be left out. HSE06 often makes so wide a gap too narrow, by a few tenths of an eV or, in the widest, by over 2 eV, so levels may lie further from one edge or both than is given, and one just inside the true gap may be missed. The edges' error also passes into the formation energies of charged states, and of those with a shallow or localised carrier."]}, "run_times": {"this_property": ["Our DFT code, r²SCAN single point (8 atoms, 75 k-points): 7 s on 4 vCPUs (Intel Xeon).", "Our DFT code, HSE06 single point (8 atoms, 75 k-points): 28 s on 16 vCPUs (Intel Xeon).", "Our DFT code, r²SCAN single point with band energies (8 atoms, 147 k-points, bands at 4 k-points): 8 s on 4 vCPUs (Intel Xeon).", "Our DFT code, r²SCAN DFPT Γ-point phonons, permittivity and Born charges with their ground state (8 atoms, 5×5×5 k-mesh, further k-points of its own for the field's response): 19 s on 16 vCPUs (AMD EPYC).", "pydefect, finite-size charge corrections, 18 runs: 2 to 4 s each on 4 vCPUs (Intel Xeon), summing to 49 s.", "Its runs, timed or not, include those on the perfect crystal, and any on an element, but not those behind its hull of competing phases."]}}